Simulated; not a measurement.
{"formula": "Ca2Fe2Si2C", "space_group": "C2/m", "property": "magnetic ground state among collinear orders", "method": {"name": "r²SCAN", "program": "dft", "known_error": "On metals of V to Ni other than oxides and halides in our tests, it told rightly whether a magnet has a net moment or is an antiferromagnet in 82 of 96, made strong magnets' net moments 14% too large on average, and gave moments to 13 of 22 that have no magnetic order. Its competing phases and elements may have used any of our builds. Put on one zero, their energies agreed within 0.13 meV per atom in nine of ten, but about one magnetic run in fifty ended in another state."}, "notes": ["The moments are spins alone, and a site's is that within a sphere whose radius is about 0.4 of its atom's shortest bond.", "r²SCAN puts the magnetic metals Cr, Fe and Co too low in energy beside many of their compounds, so one that has been made can seem unstable, most of all where that element is among its competing phases.", "Plain r²SCAN's moments in the antiferromagnetic metals that we tested were about right where the measured ones are large, but 1 to 2 μB too high where those are about 2 μB or less. Plain r²SCAN also gives moments, small or large, to many metals that have no magnetic order."], "caution": "Some of these results are doubtful; see the notes after them.", "structure": {"cell": {"a": 10.678, "b": 3.975, "c": 6.981, "beta": 130.8}, "sites": [["Ca", "4i", 0.4351, 0, 0.7029], ["Fe", "4i", 0.1976, 0, 0.0886], ["Si", "4i", 0.1631, 0, 0.7273], ["C", "2a", 0, 0, 0]], "relaxed_in": "r²SCAN", "starting_structure": "a calculated one, made by putting other elements into a structure from the Materials Project or the Crystallography Open Database and relaxing it with the learned potential PET-OMat"}, "values": {"magnetic_order": "antiferromagnetic", "kind_of_order_is_decided_in_this_method": true, "net_moment_μB_per_formula_unit": 0.0, "site_moments_μB": {"Fe": [1.13, -1.13]}, "list_of_orders": [{"order": "the ground state's order (spins opposed in all of the Fe–Fe pairs at 2.92 Å and all at 3.54 Å)", "energy_meV_per_magnetic_atom": -28}, {"order": "spins opposed in none of the Fe–Fe pairs at 2.92 Å and all at 3.54 Å (0.6 μB on Fe)", "energy_meV_per_magnetic_atom": -6.2}, {"order": "spins opposed in all of the Fe–Fe pairs at 2.92 Å and none at 3.54 Å (0.6 μB on Fe)", "energy_meV_per_magnetic_atom": -4.9}, {"order": "no moments", "energy_meV_per_magnetic_atom": 0}]}, "ground_state": {"method": "r²SCAN", "program": "dft", "energy_above_hull_meV_per_atom": 65}, "notes_on_the_results": {"notes": ["By their coarse meshes of k-points, the list's energies can be several meV off.", "Spins are opposed in all of the Fe–Fe pairs at 2.92 Å and in all at 3.54 Å. The spins form alternating (1 0 −1) layers, 1.5 to 2.0 Å apart.", "This is the lowest state found from 25 collinear starts. The list's distances and energies, per Fe, are from rougher runs with fewer k-points, on one structure close to the final one. With the two compared states relaxed and with the full k-points, this state lies 14.1 meV per Fe below the state without moments."]}}